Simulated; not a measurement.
{"series": "Ge on Si's site in different crystals", "what_changes": "the host, in order of its band gap", "about": "These values are gathered from the members' own records, and the series may have further members that aren't given here. A pair of members is compared in the methods that have both. The methods disagree on it if two put it in opposite orders, each by more than any stated margin, and it's otherwise too close to tell if one is within that margin. Signs are counted likewise. A percentage is null where the mean size is within the margin. Agreement between methods doesn't show that they're right.", "quantities": [{"quantity": "the acceptor level, at which it turns negative, in eV above the valence-band top", "methods_and_checks": ["Each member is one guest atom in a supercell at one k-point, corrected for the cell's size, and usually by a larger cell in r²SCAN, which in narrow gaps has four. With VASP its structures were searched for in PBEsol and relaxed in r²SCAN, with rVV10 where that is named. The hybrids HSE06 and DD-RSH-CAM, in our DFT code, start mainly from those and from each other's, and r²SCAN's levels are set against HSE06's band edges, so the three aren't independent. Spin–orbit coupling is left out. Where an element has several sites, members may be on different ones. A value that isn't settled is left out, and the members' own records have further doubts. On 104 measured levels r²SCAN was 14% of the gap off on average, which passed our mark. It missed on 3d metals on a site and in Ge. On 105 measured levels HSE06 was 13% of the gap off on average, which passed our mark. It missed on 3d metals on a site, on interstitials and in Ge. On 98 measured levels DD-RSH-CAM was 16% of the gap off on average, which passed our mark. It missed on 3d metals on a site, on interstitials, in Ge, on single acceptors, on interstitial hydrogen and on 3d metals. The tests of the method as it's run here weren't blind: the calculation, and our rules for which values count, were refined after results on those cases had been seen, though nothing was fitted to them. In earlier blind tests against measurement, all three passed our mark on hydrogen and missed it on single donors, and r²SCAN passed it on 3d metals and missed it on single acceptors. A level in the gap is never negative, so the tally of signs says nothing here."], "members": [{"member": "MoSi2 (P6_222)", "note": "None was found in each method."}, {"member": "RuSi (P2_13)", "note": "None was found in each method."}, {"member": "Si (Fd-3m)", "note": "None was found in each method."}, {"member": "SiC (F-43m)", "note": "None was found in each method."}, {"member": "SiC (P6_3mc)", "note": "None was found in each method."}, {"member": "Si2CN4 (Aea2)", "note": "None is counted, though there may be one, in r²SCAN. It isn't settled in HSE06 and DD-RSH-CAM."}, {"member": "Si3N4 (P6_3/m)", "note": "It is (0/−2) in each method. It was also given starting structures that our other runs suggested, which other members may have lacked.", "r²SCAN": 4.68, "HSE06": 4.74, "DD-RSH-CAM": 5.54}, {"member": "ZrSiO4 (I4_1/amd)", "note": "None is counted, though there may be one, in r²SCAN. It isn't settled in HSE06 and DD-RSH-CAM."}, {"member": "Si3N4 (P31c)", "note": "It is (0/−2) in each method.", "r²SCAN": 4.97, "HSE06": 5.02, "DD-RSH-CAM": 5.85}, {"member": "Si2ON2 (Cmc2_1)", "note": "It is (0/−2) in r²SCAN and DD-RSH-CAM. It isn't settled in HSE06.", "r²SCAN": 5.28, "DD-RSH-CAM": 6.56}, {"member": "HfSiO4 (I4_1/amd)", "note": "It is (0/−2) in r²SCAN and DD-RSH-CAM. It isn't settled in HSE06.", "r²SCAN": 5.92, "DD-RSH-CAM": 7.43}, {"member": "SiO2 (P3_221)", "note": "It is (0/−2) in r²SCAN and DD-RSH-CAM. It isn't settled in HSE06.", "r²SCAN": 6.58, "DD-RSH-CAM": 9.11}], "agreement": {"margin": 0.05, "all methods": {"on_each_member's_sign": {"agree": 5, "disagree": 0}, "on_each_pair's_order": {"agree": 10, "disagree": 0}}, "DD-RSH-CAM against r²SCAN": {"on_each_member's_sign": {"agree": 5, "disagree": 0}, "on_each_pair's_order": {"agree": 10, "disagree": 0}, "mean_difference": 1.41, "mean_absolute_difference_as_percent_of_the_mean_size": 25.7, "mean_absolute_difference_in_changes_between_members_as_percent_of_their_mean_size": 83.6}, "HSE06 against r²SCAN": {"on_each_member's_sign": {"agree": 2, "disagree": 0}, "on_each_pair's_order": {"agree": 1, "disagree": 0}, "mean_difference": 0.055, "mean_absolute_difference_as_percent_of_the_mean_size": 1.1, "mean_absolute_difference_in_changes_between_members_as_percent_of_their_mean_size": 3.4}}}, {"quantity": "formation energy from the elements at 0 K, with the Fermi level in mid-gap, in eV", "methods_and_checks": ["The guest comes from its element at 0 K, and any atom that it replaces returns to its own, so no compound limits their chemical potentials. The Fermi level is in the middle of HSE06's gap, and each method has its own lowest charge there. The elements have r²SCAN's structures and magnetic orders in each method, but for weak moments and moves worth under 0.05 eV, and any change that r²SCAN found in a larger supercell is added in each. Unless it's noted otherwise, the r²SCAN and rev-vdW-DF2 values are VASP's, shifted by our DFT code's difference from it on single points in r²SCAN. The HSE06 value comes from the same code and supercells as its levels, with no dispersion forces. The rev-vdW-DF2 value comes from single points in VASP on r²SCAN's structures and spins, at each charge within 0.5 eV of the lowest in r²SCAN. HSE06's and rev-vdW-DF2's formation energies haven't been checked against measurements."], "members": [{"member": "MoSi2 (P6_222)", "r²SCAN": 0.74, "HSE06": 0.7, "rev-vdW-DF2": 0.69}, {"member": "RuSi (P2_13)", "r²SCAN": 0.89, "HSE06": 0.85, "rev-vdW-DF2": 0.84}, {"member": "Si (Fd-3m)", "r²SCAN": 0.04, "HSE06": 0.04, "rev-vdW-DF2": 0.08}, {"member": "SiC (F-43m)", "r²SCAN": 1.4, "HSE06": 1.36, "rev-vdW-DF2": 1.45}, {"member": "SiC (P6_3mc)", "r²SCAN": 1.39, "HSE06": 1.35, "rev-vdW-DF2": 1.44}, {"member": "Si2CN4 (Aea2)", "r²SCAN": 2.86, "rev-vdW-DF2": 2.83}, {"member": "Si3N4 (P6_3/m)", "note": "It was also given starting structures that our other runs suggested, which other members may have lacked.", "r²SCAN": 2.71, "HSE06": 2.6, "rev-vdW-DF2": 2.78}, {"member": "ZrSiO4 (I4_1/amd)", "note": "The shift of VASP's values is 0.20 eV downwards.", "r²SCAN": 4.0, "HSE06": 3.86, "rev-vdW-DF2": 3.99}, {"member": "Si3N4 (P31c)", "r²SCAN": 2.66, "HSE06": 2.58, "rev-vdW-DF2": 2.72}, {"member": "Si2ON2 (Cmc2_1)", "r²SCAN": 3.04, "rev-vdW-DF2": 3.01}, {"member": "HfSiO4 (I4_1/amd)", "r²SCAN": 4.02, "rev-vdW-DF2": 4.05}, {"member": "SiO2 (P3_221)", "r²SCAN": 3.92, "rev-vdW-DF2": 3.79}], "agreement": {"margin": 0.1, "all methods": {"on_each_member's_sign": {"agree": 11, "disagree": 0, "too_close_to_tell": 1}, "on_each_pair's_order": {"agree": 60, "disagree": 0, "too_close_to_tell": 6}}, "rev-vdW-DF2 against r²SCAN": {"on_each_member's_sign": {"agree": 11, "disagree": 0, "too_close_to_tell": 1}, "on_each_pair's_order": {"agree": 60, "disagree": 0, "too_close_to_tell": 6}, "mean_difference": 0.0, "mean_absolute_difference_as_percent_of_the_mean_size": 2.2, "mean_absolute_difference_in_changes_between_members_as_percent_of_their_mean_size": 4.2}, "HSE06 against r²SCAN": {"on_each_member's_sign": {"agree": 7, "disagree": 0, "too_close_to_tell": 1}, "on_each_pair's_order": {"agree": 26, "disagree": 0, "too_close_to_tell": 2}, "mean_difference": -0.0612, "mean_absolute_difference_as_percent_of_the_mean_size": 3.5, "mean_absolute_difference_in_changes_between_members_as_percent_of_their_mean_size": 3.4}}}]}